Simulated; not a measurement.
{"formula": "Sr4Rh2TiO9", "space_group": "P321", "property": "band gap under pressure", "method": {"name": "r²SCAN, from cells of slightly less and more volume with the shape and atoms relaxed, at 0 K", "program": "dft", "known_error": "In our tests of r²SCAN on nine mostly stiff crystals without moments, the gap's dE/d ln V was on average 1.0 eV from the measured one and its dE/dP 7 meV per GPa, though a soft crystal's error per GPa can be many times that."}, "notes": ["The remaining notes are on the crystal's structure and ground state.", "In our tests on compounds of Rh, Ir, Pd, Pt or Au with oxygen or a halogen, the gap in r²SCAN was typically 30 to 50% narrower than HSE06's, which may itself be too wide."], "caution": "Some of these results are doubtful; see the notes after them.", "structure": {"cell": {"a": 9.613, "c": 8.057}, "sites": [["Sr", "3e", 0.3699, 0, 0], ["Sr", "3f", 0.323, 0, 0.5], ["Sr", "6g", 0.0337, 0.7011, 0.7548], ["Rh", "2c", 0, 0, 0.33], ["Rh", "2d", "1/3", "2/3", 0.5603], ["Rh", "2d", "1/3", "2/3", 0.9007], ["Ti", "1a", 0, 0, 0], ["Ti", "2d", "1/3", "2/3", 0.2351], ["O", "3f", 0.8406, 0, 0.5], ["O", "6g", 0.0054, 0.1601, 0.1631], ["O", "6g", 0.1595, 0.5145, 0.7318], ["O", "6g", 0.1829, 0.6831, 0.0654], ["O", "6g", 0.1959, 0.6975, 0.3931]], "relaxed_in": "r²SCAN", "starting_structure": "a guess, made by putting other elements into another crystal's structure, and relaxing or resizing it with learned potentials"}, "values": {"gap_slope_with_pressure_meV_per_GPa": 13.5, "gap_slope_with_log_volume_eV": -1.56, "least_direct_gap_slope_with_log_volume_eV": null, "hydrostatic_bulk_modulus_GPa": 115}, "ground_state": {"method": "r²SCAN", "program": "dft", "energy_above_hull_meV_per_atom": 0, "band_gap_eV": 2.35, "magnetic_order": "none"}, "notes_on_the_results": {"notes": ["With 2% less and more volume (steps of 0.02 in ln V), and the shape and atoms relaxed, the pressure changes by +2.41 and −2.20 GPa, which is a bulk modulus of 115 GPa. Each 1% of volume changes a by 0.38% and c by 0.23%.", "The r²SCAN gap changes by +31 meV when squeezed and by −31 meV when stretched, so dE/d ln V is −1.56 eV and dE/dP is 13.5 meV per GPa.", "The least direct gap changes by +3 meV when squeezed and by −12 meV when stretched. Those make no single slope. The squeezed side alone gives a dE/d ln V of −0.15 eV and the stretched side −0.58, and neither counts as a result."]}, "run_times": {"this_property": ["r²SCAN relaxation in a fixed cell, 5 runs (48 atoms, 80 k-points): from 34 s (4 steps) to 2.2 min (5 steps) on 16 vCPUs, summing to 5.2 min.", "r²SCAN single point with band energies, 3 runs (48 atoms, 18 k-points, bands at 23 k-points): 54 to 62 s each on 16 vCPUs (Intel Xeon), summing to 2.9 min.", "Together these used 2.2 vCPU-hours."]}}